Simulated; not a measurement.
{"formula": "BaSi2O5", "space_group": "Pnma", "property": "orbital make-up of the electronic states", "method": {"name": "r²SCAN, with Löwdin's projections of the states", "program": "our DFT code", "known_error": "In our tests on 61 crystals, our DFT code and VASP agreed within 0.05 eV on a centre and 1 point on a share nine times in ten, but another choice of orbitals often changes a share by 10 to 60% of itself, and typically moves a centre by 0.1 eV, or by 0.3 for an early metal's d and 0.7 for a metal's p."}, "notes": ["Our DFT code projects the states on free atoms' orbitals, made orthogonal by Löwdin's method, and our own script averages over energy, so counts and shares are approximate.", "A shell's centre is the mean energy of the middle 80% of its filled states, over all its element's atoms, and its marks are the means around their 10% and 90% points. Its count includes its share of the bonds, so a formally empty shell has one too.", "What a shell has below the lowest energy that is counted, as in the 2s bands of N, O and F, is left out, so its count can be short.", "Energies are from the valence-band top, and states are counted down to −12 eV, or −17 for Ba 5p. A shell may have gaps between its marks, so its centre is a mean and needn't be a level. Weight in a distant band can pull a mark far out, and the centre too.", "The shares of the highest filled and the lowest empty state are means over any states that are degenerate with them. Those within 0.3 eV can differ, since a flatter band nearby can outweigh that state.", "The empty d shell of Ba is projected on for the shares, and not for the counts.", "The d shell of Ba is wide enough to take in part of the neighbours' states, so its weight in the filled states can be too high.", "These states are calculated without spin–orbit coupling, which would split Ba 5p.", "The remaining notes are on the crystal's structure and ground state.", "A crystal with this formula and space group has been made, but this one began from another, predicted structure, and needn't have the same arrangement of atoms.", "The gap in r²SCAN is typically 20 to 30% too narrow, by our tests."], "caution": "Some of these results are doubtful; see the notes after them.", "values": {"filled_shells": {"Ba 5p": {"electrons_per_atom": 5.9, "centre_eV": -10.02, "lower_mark_eV": -10.2, "upper_mark_eV": -9.4}, "Si 3p": {"electrons_per_atom": 0.9, "centre_eV": -4.18, "lower_mark_eV": -7.2, "upper_mark_eV": -1.2}, "O 2p": {"electrons_per_atom": 5.2, "centre_eV": -2.18, "lower_mark_eV": -6.1, "upper_mark_eV": -0.3}}, "shares_within_0.3_eV_of_the_valence_band_top_percent": {"O 2p": 94, "Ba 5d": 2, "Si 3p": 1, "the rest": 3}, "shares_within_0.3_eV_of_the_conduction_band_bottom_percent": {"Ba 5d": 4, "Si 3p": 3, "O 2p": 2, "the rest": 91}, "shares_of_the_highest_filled_state_percent": {"O 2p": 96, "Si 3p": 1, "the rest": 3}, "shares_of_the_lowest_empty_state_percent": {"Ba 5d": 3, "Si 3p": 3, "O 2p": 1, "the rest": 94}}, "structure": {"cell": {"a": 5.115, "b": 7.469, "c": 13.249}, "sites": [["Ba", "4c", 0.1933, 0.25, 0.038], ["Si", "8d", 0.1892, 0.0391, 0.3019], ["O", "4c", 0.1532, 0.25, 0.2696], ["O", "8d", 0.1041, 0.0425, 0.7187], ["O", "8d", 0.2186, 0.5205, 0.9154]], "relaxed_in": "r²SCAN", "starting_structure": "a calculated one from the Alexandria database"}, "ground_state": {"method": "r²SCAN", "program": "our DFT code", "energy_above_hull_meV_per_atom": 94, "magnetic_order": "none"}, "notes_on_the_results": {"notes": ["The highest energy at which Ba 5p holds most of the states is −9.86 eV, and the next band begins 1.40 eV above that.", "The rest of the states lies in shells that aren't named, such as most elements' outer s, or in no orbital, as between the atoms. At the conduction-band bottom it is so large that the named shells are a poor description. Most metals' empty p shells aren't projected on, so their neighbours' counts and shares take in part of that weight.", "The remaining notes are on the crystal's structure and ground state.", "The crystal lies 94 meV per atom above another structure of this formula, a measured one (COD 9000082) in space group Pnma too but with its atoms arranged differently."]}, "run_times": {"this_property": ["Our DFT code, r²SCAN single point with density of states, 2 runs (32 atoms, 60 k-points, 440-point k-mesh for the density of states): 49 to 53 s each on 16 vCPUs (AMD EPYC).", "Of these, the runs added for the analysis of the shells (methods run: r²SCAN) used 13 vCPU-minutes.", "Of these, the runs added for the analysis of the band edges (methods run: r²SCAN) used 14 vCPU-minutes.", "A calculation may also rest on runs that weren't added for it."]}}